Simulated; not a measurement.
{"material": "amorphous SiO₂/largely crystalline HfO₂ with an oxide layer of Tl", "family": "dipole layers between amorphous silica and largely crystalline hafnia", "design": {"dopant": "Tl", "codopant": null, "share": 50}, "added_cations_1e14_per_cm2": {"Tl": 7.26}, "method": "Learned potentials made this structure. NEP89 quenched the two films, and PET-MAD relaxed them, and then, with every mass set to 25 u, melted the middle of the stack at 5000 K, held it at 3200 K for 4.5 ps, cooled it to 1400 K in 9 ps and then to 100 K, and relaxed it. r²SCAN at 500 eV (PAW, Γ point, dipole correction) then relaxed it for up to 12 steps, towards 0.12 eV/Å. Atoms tagged 0 stayed where the potentials put them, and those tagged 2 moved as one body. The undoped stacks' and crystalline oxides' values were calculated beforehand in the DFT code, with the same PAW files. A threshold shift is the vacuum step of a blank, which is the same stack with a layer of HfO₂, less this stack's.", "check_against_measurements": "This method missed its check: for six elements, differences between mean shifts were 0.32 V off, where 0.25 was allowed and predicting no change gives 0.44. That supports a large change's direction, and not its size. The other quantities are unchecked. No measured shift was compared for Tl.", "limits": "There is no silicon channel, gate metal or fixed charge, and the layer was put at the interface by hand. The potentials have no explicit long-range electrostatics. PET-MAD's energies favour large dipoles more than r²SCAN's do, so it probably exaggerates differences between layers. The slab's free faces can set its gap. The melt's height is fixed by an assumed volume for each oxide, which the added thickness mostly repeats.", "note": "This is one small glass. Its step scatters from glass to glass by 0.6 to 1.2 V, depending on the layer, so only the mean of many is a prediction. A state's shares are as the DFT code divides it among the atoms, and another division would give other shares.", "zero_of_the_shifts": "The blank only adds HfO₂ to HfO₂, which should shift nothing, yet its vacuum step lies 0.26 ± 0.05 V from that of the stack with no layer, for an unknown cause. So the zero of these shifts is unsure by about that much, and those from the blank were mostly more negative than the measured ones.", "threshold_shift_of_all_cells_V": {"mean": -1.111, "standard_error": 0.082, "cells": 122, "mean_from_the_stack_with_no_layer": -0.859}, "r2SCAN": {"vacuum_step_hafnia_less_silica_eV": -0.164, "slab_gap_eV": 3.354, "highest_filled_state_shares": {"O": 0.61, "Si": 0.0, "Hf": 0.04, "Tl": 0.35}, "lowest_empty_state_shares": {"O": 0.33, "Si": 0.01, "Hf": 0.07, "Tl": 0.6}, "threshold_shift_V": -0.804, "largest_force_left_eV_per_angstrom": 0.117, "dopants": {"Tl": {"effective_coordination_number": 2.92, "oxygen_bond_angstrom": 2.558, "share_of_its_oxygens_on_Si": 0.17, "share_of_its_oxygens_on_Hf": 0.83}}, "Si_O_Si_bridges": 47, "oxygens_on_one_Si": 2, "O_O_bonds": 0}, "structure_from_the_learned_potentials": {"cell_angstrom": [10.5, 10.5, 29.0], "elements": "O O O Si O O Si O O Si Si Si O O Si Si O Si O Si O Si Si Si O O Si O Si O O O Si Si O O Si O O Si O O Si O O O O O O O O O O Si O Si Si O O Si O O O O O O O O Si O O O O Hf Hf O O O O O O O O Hf Hf O O Hf O O O Hf O O O O Hf Hf O O O O Hf O Hf O O O Hf O Hf Hf O O O O O Hf Hf Hf O O O Hf Hf O O Hf O Hf O O O Hf O Hf O O O O Hf O Hf O Tl Tl Tl Tl Tl O Tl O Tl O Tl O", "tags": "011011110011110001000010000011011101011110111101000011001110011110001010212112212221211212111111112222111222212212111221122122111222221121122211111111111111", "positions_angstrom": [[9.99, 1.163, 5.275], [6.956, 0.772, 11.07], [4.189, 8.73, 12.77], [6.334, 0.602, 7.065], [10.263, 8.017, 9.197], [7.545, 5.176, 12.329], [6.939, 3.8, 11.712], [0.46, 9.171, 11.318], [8.33, 4.993, 7.768], [7.31, 4.896, 9.032], [0.016, 1.762, 9.2], [4.139, 8.612, 9.618], [8.43, 9.401, 10.309], [0.566, 2.785, 10.321], [10.016, 8.405, 7.656], [2.273, 7.023, 6.885], [2.165, 5.665, 5.987], [7.58, 6.57, 11.488], [5.89, 4.426, 8.351], [10.462, 2.546, 6.064], [2.137, 4.033, 8.056], [7.879, 7.685, 5.842], [3.925, 4.562, 11.595], [8.198, 4.75, 6.151], [9.816, 9.944, 7.155], [5.176, 10.099, 6.513], [4.969, 8.501, 6.735], [7.59, 0.715, 6.046], [6.619, 1.06, 12.625], [7.258, 6.268, 9.908], [8.616, 7.689, 7.279], [4.978, 0.827, 12.689], [1.026, 3.945, 11.383], [9.672, 8.445, 10.629], [2.608, 6.528, 8.41], [7.554, 3.741, 10.195], [9.007, 10.452, 5.83], [2.588, 3.741, 12.019], [3.75, 4.833, 10.019], [7.815, 0.297, 9.803], [2.594, 0.084, 11.652], [3.49, 7.952, 6.29], [4.753, 7.342, 12.093], [9.039, 7.284, 11.578], [8.991, 1.361, 9.553], [7.254, 0.256, 13.842], [8.546, 9.016, 5.078], [0.076, 4.059, 12.638], [6.987, 0.029, 8.43], [0.841, 7.789, 6.934], [8.214, 6.169, 5.308], [1.482, 3.083, 5.704], [4.266, 7.331, 10.566], [4.148, 10.168, 11.931], [6.249, 7.796, 5.997], [5.566, 3.624, 6.952], [2.394, 5.156, 9.21], [6.379, 7.439, 12.159], [0.969, 0.467, 9.431], [2.477, 4.132, 6.472], [10.492, 2.224, 7.647], [7.239, 2.592, 12.754], [4.795, 9.849, 10.464], [2.57, 9.025, 9.5], [4.142, 5.902, 12.579], [5.664, 2.043, 7.265], [4.088, 3.887, 6.324], [4.992, 8.235, 8.324], [1.641, 9.948, 10.473], [6.736, 4.058, 5.904], [1.218, 5.222, 10.336], [9.41, 3.754, 5.721], [3.562, 0.464, 21.908], [6.374, 9.216, 18.577], [2.149, 5.721, 22.393], [10.204, 9.192, 20.19], [7.807, 4.014, 18.235], [8.77, 2.222, 23.873], [8.772, 9.218, 23.874], [0.211, 5.493, 16.515], [1.034, 0.471, 22.108], [6.285, 3.972, 22.108], [0.712, 9.222, 23.92], [6.368, 5.731, 18.519], [10.066, 0.47, 23.5], [2.526, 4.427, 18.024], [7.675, 7.414, 18.288], [2.15, 9.221, 22.393], [10.093, 2.316, 19.641], [8.771, 5.722, 23.875], [2.655, 10.456, 18.066], [9.005, 3.93, 19.862], [7.56, 2.199, 20.238], [2.406, 7.508, 18.2], [7.672, 5.734, 20.28], [5.273, 0.717, 18.62], [3.77, 7.445, 19.755], [6.609, 2.249, 18.396], [8.813, 7.465, 21.916], [3.52, 9.218, 23.866], [8.814, 0.466, 21.917], [0.711, 2.222, 23.921], [1.112, 9.185, 18.684], [2.381, 9.196, 20.302], [1.128, 5.885, 18.196], [6.286, 0.473, 22.108], [3.56, 3.968, 21.91], [1.032, 3.971, 22.105], [4.813, 7.471, 23.495], [9.375, 1.205, 15.57], [7.402, 9.222, 22.401], [2.148, 2.222, 22.392], [6.059, 5.447, 16.562], [5.959, 2.221, 23.921], [2.334, 5.783, 20.263], [5.184, 7.511, 18.211], [10.428, 0.147, 18.132], [4.813, 0.47, 23.493], [10.066, 3.97, 23.499], [7.61, 0.494, 15.862], [2.829, 2.21, 20.182], [1.035, 7.47, 22.107], [6.286, 7.472, 22.11], [3.51, 4.107, 19.729], [4.813, 3.97, 23.494], [5.96, 5.72, 23.922], [4.889, 9.175, 20.019], [3.644, 0.354, 19.754], [10.35, 7.668, 18.156], [7.4, 2.222, 22.4], [3.518, 2.219, 23.863], [3.52, 5.722, 23.865], [0.713, 5.72, 23.92], [10.065, 7.47, 23.499], [10.163, 5.562, 19.591], [9.037, 7.458, 19.787], [3.562, 7.466, 21.908], [5.151, 3.594, 18.612], [7.814, 0.462, 18.132], [8.81, 3.969, 21.917], [7.401, 5.722, 22.402], [5.96, 9.223, 23.921], [9.179, 0.474, 19.704], [6.411, 9.433, 16.521], [0.779, 2.042, 16.978], [1.322, 5.447, 14.346], [8.115, 4.153, 15.514], [4.272, 3.893, 16.082], [9.112, 7.387, 16.07], [6.567, 2.097, 16.336], [4.893, 7.438, 15.761], [5.318, 3.771, 11.712], [10.093, 1.464, 13.293], [4.868, 5.718, 19.924], [3.997, 0.312, 16.041], [7.684, 9.218, 20.186]]}, "structure_after_r2SCAN": {"cell_angstrom": [10.5, 10.5, 29.0], "elements": "O O O Si O O Si O O Si Si Si O O Si Si O Si O Si O Si Si Si O O Si O Si O O O Si Si O O Si O O Si O O Si O O O O O O O O O O Si O Si Si O O Si O O O O O O O O Si O O O O Hf Hf O O O O O O O O Hf Hf O O Hf O O O Hf O O O O Hf Hf O O O O Hf O Hf O O O Hf O Hf Hf O O O O O Hf Hf Hf O O O Hf Hf O O Hf O Hf O O O Hf O Hf O O O O Hf O Hf O Tl Tl Tl Tl Tl O Tl O Tl O Tl O", "tags": "011011110011110001000010000011011101011110111101000011001110011110001010212112212221211212111111112222111222212212111221122122111222221121122211111111111111", "positions_angstrom": [[9.99, 1.163, 5.275], [6.926, 0.833, 11.005], [4.183, 8.733, 12.751], [6.334, 0.602, 7.065], [10.246, 8.027, 9.196], [7.532, 5.187, 12.312], [6.941, 3.8, 11.702], [0.491, 9.153, 11.314], [8.33, 4.993, 7.768], [7.31, 4.896, 9.032], [0.024, 1.771, 9.202], [4.144, 8.611, 9.62], [8.449, 9.44, 10.338], [0.582, 2.813, 10.29], [10.016, 8.405, 7.656], [2.273, 7.023, 6.885], [2.165, 5.665, 5.987], [7.576, 6.579, 11.474], [5.89, 4.426, 8.351], [10.462, 2.546, 6.064], [2.137, 4.033, 8.056], [7.879, 7.685, 5.842], [3.928, 4.55, 11.588], [8.198, 4.75, 6.151], [9.816, 9.944, 7.155], [5.176, 10.099, 6.513], [4.969, 8.501, 6.735], [7.59, 0.715, 6.046], [6.653, 1.061, 12.581], [7.259, 6.276, 9.892], [8.616, 7.689, 7.279], [5.013, 0.822, 12.677], [1.021, 3.965, 11.368], [9.68, 8.462, 10.637], [2.608, 6.528, 8.41], [7.564, 3.747, 10.186], [9.007, 10.452, 5.83], [2.579, 3.747, 12.004], [3.753, 4.826, 10.01], [7.824, 0.315, 9.791], [2.62, 0.101, 11.632], [3.49, 7.952, 6.29], [4.75, 7.341, 12.086], [9.037, 7.29, 11.566], [8.996, 1.378, 9.529], [7.349, 0.217, 13.727], [8.546, 9.016, 5.078], [0.046, 4.104, 12.594], [6.987, 0.029, 8.43], [0.841, 7.789, 6.934], [8.214, 6.169, 5.308], [1.482, 3.083, 5.704], [4.258, 7.326, 10.56], [4.17, 10.172, 11.922], [6.249, 7.796, 5.997], [5.566, 3.624, 6.952], [2.398, 5.156, 9.209], [6.376, 7.456, 12.131], [0.968, 0.471, 9.438], [2.477, 4.132, 6.472], [10.492, 2.224, 7.647], [7.251, 2.596, 12.74], [4.815, 9.84, 10.458], [2.581, 9.038, 9.487], [4.158, 5.89, 12.561], [5.664, 2.043, 7.265], [4.088, 3.887, 6.324], [4.992, 8.235, 8.324], [1.657, 9.954, 10.472], [6.736, 4.058, 5.904], [1.222, 5.244, 10.325], [9.41, 3.754, 5.721], [3.759, 0.472, 21.739], [6.542, 9.229, 18.437], [2.347, 5.729, 22.224], [10.398, 9.198, 20.034], [7.994, 4.018, 18.062], [8.968, 2.23, 23.703], [8.97, 9.226, 23.704], [0.408, 5.528, 16.32], [1.232, 0.479, 21.938], [6.483, 3.98, 21.939], [0.91, 9.23, 23.75], [6.546, 5.73, 18.37], [10.264, 0.478, 23.331], [2.72, 4.44, 17.846], [7.859, 7.423, 18.118], [2.348, 9.229, 22.224], [10.278, 2.322, 19.456], [8.969, 5.73, 23.706], [2.824, 10.474, 17.906], [9.19, 3.929, 19.695], [7.75, 2.206, 20.059], [2.594, 7.517, 18.021], [7.86, 5.743, 20.104], [5.45, 0.741, 18.464], [3.946, 7.452, 19.595], [6.79, 2.266, 18.225], [9.011, 7.473, 21.746], [3.718, 9.227, 23.697], [9.012, 0.474, 21.747], [0.909, 2.23, 23.751], [1.294, 9.192, 18.52], [2.568, 9.206, 20.131], [1.318, 5.895, 18.011], [6.484, 0.481, 21.938], [3.758, 3.976, 21.74], [1.23, 3.979, 21.936], [5.011, 7.479, 23.325], [9.569, 1.061, 15.387], [7.599, 9.23, 22.231], [2.346, 2.23, 22.223], [6.238, 5.464, 16.404], [6.157, 2.229, 23.752], [2.518, 5.794, 20.083], [5.366, 7.513, 18.069], [10.591, 0.142, 17.964], [5.011, 0.478, 23.324], [10.264, 3.978, 23.33], [7.775, 0.466, 15.75], [3.019, 2.223, 20.012], [1.233, 7.478, 21.937], [6.484, 7.48, 21.94], [3.694, 4.116, 19.559], [5.011, 3.979, 23.324], [6.158, 5.728, 23.752], [5.07, 9.19, 19.858], [3.821, 0.369, 19.591], [10.528, 7.678, 17.988], [7.598, 2.23, 22.23], [3.716, 2.227, 23.694], [3.718, 5.73, 23.695], [0.911, 5.728, 23.75], [10.263, 7.478, 23.33], [10.347, 5.554, 19.392], [9.226, 7.463, 19.622], [3.76, 7.475, 21.739], [5.344, 3.61, 18.457], [7.988, 0.458, 17.959], [9.008, 3.977, 21.747], [7.598, 5.73, 22.232], [6.158, 9.231, 23.752], [9.361, 0.474, 19.543], [6.532, 9.432, 16.371], [0.928, 2.037, 16.815], [1.196, 5.803, 14.066], [8.284, 4.19, 15.384], [4.407, 3.941, 15.894], [9.248, 7.458, 15.948], [6.769, 2.095, 16.169], [5.049, 7.445, 15.66], [5.321, 3.757, 11.689], [10.152, 1.409, 13.156], [5.049, 5.724, 19.768], [4.189, 0.336, 15.924], [7.877, 9.227, 20.014]]}, "run_times": ["melt and quench of 2 cells with the learned potential PET-MAD, 64 runs (156 atoms): 1,839 to 5,260 s each on 4 vCPUs (AMD EPYC, Intel Xeon).", "r²SCAN relaxation, 122 runs (156 atoms): 89 to 1,435 s each on 16 vCPUs (AMD EPYC, Intel Xeon).", "HSE06 single point, 4 runs (156 atoms): 441 to 870 s each on 16 vCPUs (AMD EPYC, Intel Xeon)."]}